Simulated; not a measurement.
{"formula": "La2Rh3Ir2B4", "space_group": "Fmmm", "property": "orbital make-up of the electronic states", "method": {"name": "r²SCAN, with Löwdin's projections of the states", "program": "our DFT code", "known_error": "In our tests on 61 crystals, our DFT code and VASP agreed within 0.05 eV on a centre and 1 point on a share nine times in ten, but another choice of orbitals often changes a share by 10 to 60% of itself, and typically moves a centre by 0.1 eV, or by 0.3 for an early metal's d and 0.7 for a metal's p."}, "notes": ["Our DFT code projects the states on free atoms' orbitals, made orthogonal by Löwdin's method, and our own script averages over energy, so counts and shares are approximate.", "A shell's centre is the mean energy of the middle 80% of its filled states, over all its element's atoms, and its marks are the means around their 10% and 90% points. Its count includes its share of the bonds, so a formally empty shell has one too.", "Energies are from the Fermi level, and states are counted down to −12 eV, or −17 for La 5d and B 2p. A shell may have gaps between its marks, so its centre is a mean and needn't be a level. Weight in a distant band can pull a mark far out, and the centre too.", "Densities of states are of both spins, and are converged to about 5%, except beside narrow peaks and in dips. Those at the Fermi level are averaged over about 0.1 eV, so beside a steep edge they take in its tail.", "The rest of the states lies in shells that aren't named, such as most elements' outer s, or in no orbital, as between the atoms. Most metals' empty p shells aren't projected on, so their neighbours' counts and shares take in part of that weight.", "The d shell of La is wide enough to take in part of the neighbours' states, so its weight in the filled states and at the Fermi level can be too high.", "The f shell of La is empty in the free atom, so its count is mixed in from other states, and its weight in the filled states and at the Fermi level depends much on the projection.", "These states are calculated without spin–orbit coupling, which would split Ir 5d."], "values": {"filled_shells": {"La 5d": {"electrons_per_atom": 2.0, "centre_eV": -3.35, "lower_mark_eV": -7.8, "upper_mark_eV": -0.6}, "La 4f": {"electrons_per_atom": 0.2, "centre_eV": -2.5, "lower_mark_eV": -5.7, "upper_mark_eV": -0.4}, "Rh 4d": {"electrons_per_atom": 8.1, "centre_eV": -3.38, "lower_mark_eV": -6.1, "upper_mark_eV": -1.6}, "Ir 5d": {"electrons_per_atom": 7.7, "centre_eV": -4.34, "lower_mark_eV": -7.5, "upper_mark_eV": -2.0}, "B 2p": {"electrons_per_atom": 2.4, "centre_eV": -4.39, "lower_mark_eV": -6.9, "upper_mark_eV": -1.3}}, "states_at_the_fermi_level_per_eV_per_atom": 0.34, "mean_states_per_eV_per_atom_in_ranges_from_the_fermi_level": {"−1.5 to 0 eV": 0.31, "−0.3 to 0 eV": 0.26, "0 to 0.3 eV": 0.35, "0 to 1.5 eV": 0.55}, "shares_at_the_fermi_level_percent": {"La 5d": 32, "Rh 4d": 30, "B 2p": 16, "Ir 5d": 9, "La 4f": 5, "the rest": 8}, "states_at_the_fermi_level_per_eV_per_atom_of_its_element": {"La 5d": 0.6, "La 4f": 0.098, "Rh 4d": 0.37, "Ir 5d": 0.17, "B 2p": 0.16}}, "structure": {"cell": {"a": 5.522, "b": 10.118, "c": 11.323}, "sites": [["La", "8i", 0, 0, 0.3587], ["Rh", "4a", 0, 0, 0], ["Rh", "8e", 0.25, 0.25, 0], ["Ir", "8f", 0.25, 0.25, 0.25], ["B", "16m", 0, 0.1612, 0.1308]], "relaxed_in": "r²SCAN", "starting_structure": "a calculated one, made by putting other elements into a structure from the Materials Project or the Crystallography Open Database and relaxing it with the learned potential PET-OMat"}, "ground_state": {"method": "r²SCAN", "program": "our DFT code", "energy_above_hull_meV_per_atom": 2, "magnetic_order": "none"}, "notes_on_the_results": {"notes": ["Within 1.5 eV of the Fermi level the density of states, per eV and atom and averaged over about 0.1 eV, is highest (0.79) at the upper end of that range. Within 1.5 eV of the Fermi level it is lowest (0.11) at −0.50 eV."]}, "run_times": {"this_property": ["Our DFT code, r²SCAN single point with density of states (11 atoms, 8×8×8 k-mesh, 15×15×15 k-mesh for the density of states): 42 s on 16 vCPUs (AMD EPYC)."]}}